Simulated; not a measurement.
{"material": "Au(001) on NaCl(110) (rock salt structure)", "family": "metal films on oxides and halides", "design": {"metal": "Au(001)", "substrate": "NaCl(110)"}, "interface": "Au(001) on NaCl(110) (rock salt structure)", "metal_structure": "fcc", "model": "A clean film on a clean face, at 0 K. It is strained to a common cell with at least six of its atoms to a layer, and never to a smaller one or a multiple of that, even where the two lattices match, so it usually meets the face at many different sites. The work of adhesion is the work to part them, or twice the metal's surface energy if that is less. The contact angle follows from it by the Young–Dupré equation.", "method": "r²SCAN+rVV10 with PAW at 450 eV, in the DFT code. The learned potential PET-MAD searched for the face's reconstruction and the film's placing, and DFT relaxed the lowest that it found, with the ceramic's lower half held and the film's outer layers rigid. There is no dipole correction. Each material's crystal and surface energy, and an insulator's band edges, were calculated once beforehand, and aren't among this design's timed runs.", "check_against_measurements": {"summary": "The work of adhesion was compared with published wetting, mostly read at second hand (Harding 1970, Ogino 1973, Li 1992, Gladkikh 2015, and others). Nearly all is of liquid drops, whose works were divided by 0.78, the median ratio of the liquids' measured tensions to the calculated surface energies. On 46 pairs, changes were 0.73 J/m² off, against 0.84 for predicting none, but changes of substrate alone were no better than predicting none, and Fe, Co and Ni on silica came out about 1 J/m² too low. So the least change is supported only for a change of metal. A single contact angle, fitted to all pairs, does better, at 0.60. Pairs that reacted in the laboratory were left out, though some are allowed here, such as Ti on MgO. The angle was not scored, and the height and the barrier are unchecked. Three pairs that were found later, on Y₂O₃ and BaTiO₃, were missed by 0.4 to 0.6 J/m², and leave those figures nearly as they are. Only 16 of the listed crystals were compared, so the rest are unchecked, as are films of Sb, Bi and compounds.", "properties": {"work of adhesion": {"bar": "missed, with an error in a change of 0.73 J/m² where at most 0.45 was allowed, and 73% of signs right where 80% were needed", "least_change_taken_as_resolved": "0.8 J/m²"}}, "failed": {"a work of adhesion's change between two substrates": "an error in a change of 0.68 J/m², against a bar of 0.45 and 0.60 for predicting no change"}}, "work_of_adhesion_J_per_m2": 0.51, "work_to_part_J_per_m2": 0.51, "work_to_part_before_sides_relax_J_per_m2": 0.53, "work_to_part_by_PET_MAD_J_per_m2": 0.25, "contact_angle_degrees": 129, "metal_surface_energy_J_per_m2": 1.39, "ceramic_surface_energy_mean_of_both_faces_J_per_m2": 0.47, "first_layer_above_highest_ceramic_atom_angstrom": 2.8, "first_layer_to_nearest_ceramic_atom": {"Au–Na": {"least_angstrom": 2.98, "mean_angstrom": 3.56}, "Au–Cl": {"least_angstrom": 2.79, "mean_angstrom": 3.52}}, "area_angstrom2": 65.7, "film_principal_strains": [0.0183, -0.0399], "angle_as_laid_between_film_shortest_in_plane_bond_and_face_shortest_repeat_degrees": 0.0, "k_mesh": [5, 2, 1], "electron_barrier_with_HSE06_edges_eV": 3.29, "ceramic_HSE06_gap_on_its_mesh_eV": 6.65, "barrier_range_over_the_middle_atoms_eV": 0.22, "barrier_definition": "The bulk's HSE06 conduction edge, lined up on the electrostatic potential at the slab's middle atoms, less the slab's r²SCAN+rVV10 Fermi level. The range is the span of those atoms' line-ups. That span is between single sites of a thin, relaxed slab, and isn't the mean's error. In 101 test designs the innermost atoms alone moved the mean by at most about 0.25 eV.", "bulk_HSE06_and_r2SCAN_edges_seconds_on_16_CPUs": 3, "structure_relaxed_by_PET_MAD": {"cell_angstrom": [[0.0, 5.567, 0.0], [-11.81, 0.0, 0.0], [0.0, 0.0, 28.041]], "elements": ["Na", "Na", "Na", "Cl", "Cl", "Cl", "Na", "Na", "Na", "Cl", "Cl", "Cl", "Na", "Na", "Na", "Cl", "Cl", "Cl", "Na", "Na", "Na", "Cl", "Cl", "Cl", "Na", "Na", "Na", "Cl", "Cl", "Cl", "Au", "Au", "Au", "Au", "Au", "Au", "Au", "Au", "Au", "Au", "Au", "Au", "Au", "Au", "Au", "Au", "Au", "Au", "Au", "Au", "Au", "Au", "Au", "Au", "Au", "Au", "Au", "Au", "Au", "Au", "Au", "Au"], "positions_angstrom": [[-5.91, 2.788, 5.679], [-1.974, 2.788, 5.679], [-9.847, 2.788, 5.679], [-5.898, 5.567, 5.5], [-1.961, 5.567, 5.5], [-9.835, 5.567, 5.5], [-7.864, 0.002, 7.423], [-3.927, 0.002, 7.423], [-11.8, 0.002, 7.423], [-7.873, 2.784, 7.505], [-3.937, 2.784, 7.505], [-0.0, 2.784, 7.505], [-5.905, 2.784, 9.481], [-1.968, 2.784, 9.481], [-9.842, 2.784, 9.481], [-5.905, 0.0, 9.481], [-1.968, 0.0, 9.481], [-9.842, 0.0, 9.481], [-7.868, 0.0, 11.461], [-3.924, -0.004, 11.467], [-0.007, -0.002, 11.466], [-7.872, 2.784, 11.466], [-3.923, 2.78, 11.467], [-0.018, 2.781, 11.467], [-5.863, 2.786, 13.351], [-1.981, 2.769, 13.413], [-9.878, 2.79, 13.338], [-5.92, 5.566, 13.41], [-1.957, 5.556, 13.422], [-9.822, 5.57, 13.412], [-9.428, 5.435, 16.2], [-6.488, 5.441, 16.208], [-3.545, 5.454, 16.232], [-12.38, 5.447, 16.228], [-9.436, 8.221, 16.299], [-6.507, 8.227, 16.294], [-3.564, 8.24, 16.23], [-12.372, 8.233, 16.242], [-10.927, 6.831, 18.359], [-7.969, 6.826, 18.362], [-5.011, 6.835, 18.358], [-2.065, 6.841, 18.342], [-10.927, 4.069, 18.358], [-7.971, 4.077, 18.356], [-5.014, 4.068, 18.359], [-2.066, 4.061, 18.345], [-9.45, 5.459, 20.491], [-6.498, 5.459, 20.491], [-3.545, 5.459, 20.491], [-12.403, 5.459, 20.491], [-9.45, 8.242, 20.491], [-6.498, 8.242, 20.491], [-3.545, 8.242, 20.491], [-12.403, 8.242, 20.491], [-10.926, 6.851, 22.541], [-7.974, 6.851, 22.541], [-5.022, 6.851, 22.541], [-2.069, 6.851, 22.541], [-10.926, 4.067, 22.541], [-7.974, 4.067, 22.541], [-5.022, 4.067, 22.541], [-2.069, 4.067, 22.541]]}, "structure_relaxed_by_DFT": {"cell_angstrom": [[0.0, 5.567, 0.0], [-11.81, 0.0, 0.0], [0.0, 0.0, 28.041]], "elements": ["Na", "Na", "Na", "Cl", "Cl", "Cl", "Na", "Na", "Na", "Cl", "Cl", "Cl", "Na", "Na", "Na", "Cl", "Cl", "Cl", "Na", "Na", "Na", "Cl", "Cl", "Cl", "Na", "Na", "Na", "Cl", "Cl", "Cl", "Au", "Au", "Au", "Au", "Au", "Au", "Au", "Au", "Au", "Au", "Au", "Au", "Au", "Au", "Au", "Au", "Au", "Au", "Au", "Au", "Au", "Au", "Au", "Au", "Au", "Au", "Au", "Au", "Au", "Au", "Au", "Au"], "positions_angstrom": [[-5.91, 2.788, 5.679], [-1.974, 2.788, 5.679], [-9.847, 2.788, 5.679], [-5.898, 5.567, 5.5], [-1.961, 5.567, 5.5], [-9.835, 5.567, 5.5], [-7.864, 0.002, 7.423], [-3.927, 0.002, 7.423], [-11.8, 0.002, 7.423], [-7.873, 2.784, 7.505], [-3.937, 2.784, 7.505], [-0.0, 2.784, 7.505], [-5.905, 2.784, 9.481], [-1.968, 2.784, 9.481], [-9.842, 2.784, 9.481], [-5.905, 0.0, 9.481], [-1.968, 0.0, 9.481], [-9.842, 0.0, 9.481], [-7.87, -0.006, 11.478], [-3.924, -0.005, 11.496], [-0.014, -0.006, 11.491], [-7.868, 2.777, 11.482], [-3.924, 2.778, 11.485], [-0.014, 2.778, 11.483], [-5.87, 2.777, 13.373], [-1.975, 2.778, 13.436], [-9.865, 2.776, 13.353], [-5.928, 5.556, 13.43], [-1.961, 5.557, 13.447], [-9.825, 5.555, 13.423], [-9.452, 5.458, 16.186], [-6.5, 5.458, 16.189], [-3.549, 5.455, 16.234], [-12.402, 5.455, 16.224], [-9.441, 8.243, 16.304], [-6.513, 8.242, 16.298], [-3.561, 8.241, 16.248], [-12.384, 8.241, 16.259], [-10.929, 6.835, 18.318], [-7.974, 6.83, 18.315], [-5.021, 6.838, 18.318], [-2.07, 6.843, 18.315], [-10.928, 4.072, 18.319], [-7.974, 4.079, 18.316], [-5.022, 4.07, 18.319], [-2.07, 4.063, 18.318], [-9.449, 5.452, 20.405], [-6.496, 5.452, 20.405], [-3.544, 5.452, 20.405], [-12.401, 5.452, 20.405], [-9.449, 8.235, 20.405], [-6.496, 8.235, 20.405], [-3.544, 8.235, 20.405], [-12.401, 8.235, 20.405], [-10.925, 6.843, 22.455], [-7.972, 6.843, 22.455], [-5.02, 6.843, 22.455], [-2.068, 6.843, 22.455], [-10.925, 4.06, 22.455], [-7.972, 4.06, 22.455], [-5.02, 4.06, 22.455], [-2.068, 4.06, 22.455]]}, "run_times": ["search of a film's placings with PET-MAD (62 atoms): 34 s on 16 vCPUs (Intel Xeon).", "r²SCAN+rVV10 relaxation of a slab, 5 runs (30 to 62 atoms): 17 to 100 s each on 16 vCPUs (AMD EPYC, Intel Xeon).", "r²SCAN+rVV10 levels of a slab (62 atoms): 65 s on 16 vCPUs (AMD EPYC)."]}